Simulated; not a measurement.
{"formula": "RbGeCl5", "space_group": "Imm2", "property": "effective masses", "method": {"name": "r²SCAN+rVV10 without spin–orbit coupling or phonons, as the bare bands' conductivity masses, averaged over each edge's carriers at 300 K", "program": "The DFT code and BoltzTraP2 26.3.1", "known_error": "In our tests against HSE06 with spin–orbit coupling, r²SCAN's mean masses were 8% off for the electrons of 12 semiconductors and 13% off for the holes of nine, which were mostly too light."}, "notes": ["A carrier's mass is the harmonic mean over directions.", "The distance to the next band is the least at one k-point, among the states within 0.1 eV of the edge.", "The remaining notes are on the crystal's structure and ground state.", "The gap of a halide in r²SCAN+rVV10 is typically 25 to 35% too narrow, by our tests."], "values": {"electron_mass_mₑ": 1.2, "electron_masses_by_direction_mₑ": {"along a": 0.56, "along b": 2.1, "along c": 5.1}, "electron_density_of_states_mass_mₑ": 1.5, "effective_density_of_conduction_states_at_300_K_per_cm3": 4.7e+19, "conduction_bottom_at": "Γ", "distance_to_the_next_conduction_band_eV": 2.84, "hole_mass_mₑ": 2.8, "hole_masses_by_direction_mₑ": {"along a": 1.6, "along b": 3.3, "along c": 8.2}, "hole_density_of_states_mass_mₑ": 3.1, "effective_density_of_valence_states_at_300_K_per_cm3": 1.4e+20, "valence_top_at": "Γ", "distance_to_the_next_valence_band_eV": 0.14}, "structure": {"cell": {"a": 7.732, "b": 9.836, "c": 6.122}, "sites": [["Rb", "2a", 0, 0, 0], ["Ge", "2b", 0, 0.5, 0.0137], ["Cl", "2b", 0, 0.5, 0.6592], ["Cl", "4c", 0.2028, 0, 0.5127], ["Cl", "4d", 0, 0.3094, 0.1987]], "relaxed_in": "r²SCAN+rVV10", "starting_structure": "a calculated one from the Alexandria database"}, "ground_state": {"method": "r²SCAN+rVV10", "program": "dft", "energy_above_hull_meV_per_atom": 120, "magnetic_order": "none"}, "run_times": {"this_property": ["r²SCAN+rVV10 single point with band energies (7 atoms, 45 k-points, bands at 54 k-points): 14 s on 4 vCPUs (Intel Xeon).", "r²SCAN+rVV10 single point with band energies, 4 runs (7 atoms, 45 k-points): from 17 s (bands at 320 k-points) to 29 s (bands at 260 k-points) on 16 vCPUs (Intel Xeon), summing to 89 s.", "BoltzTraP2, band interpolation and Boltzmann transport (7 atoms, 3 bands, 542 irreducible k-points): 5 s on 4 vCPUs (AMD EPYC).", "Together these used 25 vCPU-minutes."]}}